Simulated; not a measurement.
{"formula": "CaFe4Ga8", "space_group": "I4/mmm", "property": "orbital make-up of the electronic states", "method": {"name": "r²SCAN, with Löwdin's projections of the states", "program": "our DFT code", "known_error": "In our tests on 61 crystals, our DFT code and VASP agreed within 0.05 eV on a centre and 1 point on a share nine times in ten, but another choice of orbitals often changes a share by 10 to 60% of itself, and typically moves a centre by 0.1 eV, or by 0.3 for an early metal's d and 0.7 for a metal's p."}, "notes": ["Our DFT code projects the states on free atoms' orbitals, made orthogonal by Löwdin's method, and our own script averages over energy, so counts and shares are approximate.", "A shell's centre is the mean energy of the middle 80% of its filled states, over all its element's atoms, and its marks are the means around their 10% and 90% points. Its count includes its share of the bonds, so a formally empty shell has one too.", "Energies are from the Fermi level, and states are counted down to −12 eV, or −17 for Ga 4s and Ga 4p. A shell may have gaps between its marks, so its centre is a mean and needn't be a level. Weight in a distant band can pull a mark far out, and the centre too.", "Densities of states are of both spins, and are converged to about 5%, except beside narrow peaks and in dips. Those at the Fermi level are averaged over about 0.1 eV, so beside a steep edge they take in its tail.", "The rest of the states lies in shells that aren't named, such as most elements' outer s, or in no orbital, as between the atoms. Most metals' empty p shells aren't projected on, so their neighbours' counts and shares take in part of that weight.", "The empty d shell of Ca is projected on for the shares, and not for the counts.", "The d shell of Ca is wide enough to take in part of the neighbours' states, so its weight at the Fermi level can be too high.", "The remaining notes are on the crystal's structure and ground state.", "r²SCAN puts the magnetic metals Cr, Fe and Co too low in energy beside many of their compounds, so one that has been made can seem unstable, most of all where that element is among its competing phases.", "r²SCAN can give a metal moments that are too large, or that the real one lacks, and can choose the wrong order."], "values": {"filled_shells": {"Fe 3d": {"electrons_per_atom": 6.8, "centre_eV": -2.59, "lower_mark_eV": -4.5, "upper_mark_eV": -0.8}, "Ga 4s": {"electrons_per_atom": 1.1, "centre_eV": -6.93, "lower_mark_eV": -10.5, "upper_mark_eV": -2.4}, "Ga 4p": {"electrons_per_atom": 2.3, "centre_eV": -4.09, "lower_mark_eV": -8.9, "upper_mark_eV": -1.0}}, "states_at_the_fermi_level_per_eV_per_atom": 0.47, "mean_states_per_eV_per_atom_in_ranges_from_the_fermi_level": {"−1.5 to 0 eV": 0.51, "−0.3 to 0 eV": 0.45, "0 to 0.3 eV": 0.47, "0 to 1.5 eV": 0.5}, "shares_at_the_fermi_level_percent": {"Fe 3d": 64, "Ga 4p": 22, "Ga 4s": 6, "Ca 3d": 4, "the rest": 5}, "states_at_the_fermi_level_per_eV_per_atom_of_its_element": {"Ca 3d": 0.26, "Fe 3d": 0.98, "Ga 4s": 0.043, "Ga 4p": 0.17}}, "structure": {"cell": {"a": 8.768, "c": 5.072}, "sites": [["Ca", "2a", 0, 0, 0], ["Fe", "8f", 0.25, 0.25, 0.25], ["Ga", "8i", 0.3333, 0, 0], ["Ga", "8j", 0.2701, 0.5, 0]], "relaxed_in": "r²SCAN", "starting_structure": "a calculated one from the Alexandria database"}, "ground_state": {"method": "r²SCAN", "program": "our DFT code", "energy_above_hull_meV_per_atom": 39, "magnetic_order": "ferromagnetic"}, "notes_on_the_results": {"notes": ["Within 1.5 eV of the Fermi level the density of states, per eV and atom and averaged over about 0.1 eV, is highest (0.78) at the upper end of that range. Within 1.5 eV of the Fermi level it is lowest (0.37) at −0.45 eV."]}, "run_times": {"this_property": ["Our DFT code, r²SCAN single point with density of states, 2 runs (13 atoms, 8×8×8 k-mesh, 15×15×15 k-mesh for the density of states, spin-polarised): 94 s to 1.7 min each on 16 vCPUs (AMD EPYC).", "Of these, the runs added for the analysis of the shells (methods run: r²SCAN) used 25 vCPU-minutes.", "Of these, the runs added for the analysis of the Fermi level (methods run: r²SCAN) used 27 vCPU-minutes.", "A calculation may also rest on runs that weren't added for it."]}}